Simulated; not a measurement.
{"formula": "Ba2BiPtO6", "space_group": "Fm-3m", "property": "magnetocrystalline anisotropy and orbital moments", "method": {"name": "r²SCAN with spin–orbit coupling, by second variation with a local stand-in for r²SCAN's exchange–correlation kernel in the spins' response", "program": "dft", "known_error": "On 20 ferromagnetic metals in our tests, given their measured structures and orders, it had the measured easy direction for 15 and the anisotropy constant within a factor of two for 10, but another order can reverse its sign."}, "notes": ["These values belong to the calculated collinear order, which may well not be the real one, and another order would have others.", "The finest k-mesh has 343 points, with 91 empty bands and a smearing of 0.1 eV.", "By its cubic symmetry the crystal has no anisotropy of second order.", "The remaining notes are on the crystal's structure and ground state.", "Without a U, r²SCAN can turn an insulating oxide or halide with moments into a metal.", "r²SCAN can give a metal moments that are too large, or that the real one lacks, and can choose the wrong order."], "caution": "The crystal's structure or ground state is in some doubt; see the notes after the results.", "structure": {"cell": {"a": 8.438}, "sites": [["Ba", "8c", 0.25, 0.25, 0.25], ["Bi", "4a", 0, 0, 0], ["Pt", "4b", 0.5, 0.5, 0.5], ["O", "24e", 0.2611, 0, 0]], "relaxed_in": "r²SCAN", "starting_structure": "a calculated one from the Open Quantum Materials Database"}, "values": {"anisotropy_constant_MJ_per_m3": null}, "ground_state": {"method": "r²SCAN", "program": "dft", "energy_above_hull_meV_per_atom": 64, "magnetic_order": "ferromagnetic"}, "notes_on_the_results": {"notes": ["None of the figures below is given as a value, since it is an oxide or a halide that comes out as a metal, which is often false and then spoils the anisotropy.", "Spin–orbit coupling is added to the collinear state by second variation. In r²SCAN the spin moments within atomic spheres are Pt 0.17, O 0.04 μB.", "Orbital moments within atomic spheres, in second variation, with the spins along a, and positive where parallel to the atom's spin: Pt 0.119; O 0.007 μB.", "The remaining notes are on the crystal's structure and ground state.", "Spin–orbit coupling takes the ground state's density of states at the Fermi level from 0.55 to 0.71 per eV per atom. So large a change may come from a sharp peak, and is then unreliable.", "Spin–orbit coupling takes the ground state's largest spin moment from 0.22 to 0.05 μB."]}, "run_times": {"this_property": ["r²SCAN single point with force-theorem magnetic anisotropy (10 atoms, 7×7×7 k-mesh, spin-polarised): 54 s on 4 vCPUs (Intel Xeon)."]}}